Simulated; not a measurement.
{"formula": "Pd9AuAl2", "space_group": "P4/mmm", "property": "orbital make-up of the electronic states", "method": {"name": "r²SCAN, with Löwdin's projections of the states", "program": "our DFT code", "known_error": "In our tests on 61 crystals, our DFT code and VASP agreed within 0.05 eV on a centre and 1 point on a share nine times in ten, but another choice of orbitals often changes a share by 10 to 60% of itself, and typically moves a centre by 0.1 eV, or by 0.3 for an early metal's d and 0.7 for a metal's p."}, "notes": ["Our DFT code projects the states on free atoms' orbitals, made orthogonal by Löwdin's method, and our own script averages over energy, so counts and shares are approximate.", "A shell's centre is the mean energy of the middle 80% of its filled states, over all its element's atoms, and its marks are the means around their 10% and 90% points. Its count includes its share of the bonds, so a formally empty shell has one too.", "Energies are from the Fermi level, and states are counted down to −12 eV, or −17 for Al 3p. A shell may have gaps between its marks, so its centre is a mean and needn't be a level. Weight in a distant band can pull a mark far out, and the centre too.", "Densities of states are of both spins, and are converged to about 5%, except beside narrow peaks and in dips. Those at the Fermi level are averaged over about 0.1 eV, so beside a steep edge they take in its tail.", "The rest of the states lies in shells that aren't named, such as most elements' outer s, or in no orbital, as between the atoms. Most metals' empty p shells aren't projected on, so their neighbours' counts and shares take in part of that weight.", "These states are calculated without spin–orbit coupling, which would split Au 5d."], "values": {"filled_shells": {"Pd 4d": {"electrons_per_atom": 9.3, "centre_eV": -2.71, "lower_mark_eV": -4.9, "upper_mark_eV": -0.8}, "Au 5d": {"electrons_per_atom": 9.7, "centre_eV": -4.27, "lower_mark_eV": -5.5, "upper_mark_eV": -1.5}, "Al 3p": {"electrons_per_atom": 1.9, "centre_eV": -3.96, "lower_mark_eV": -6.0, "upper_mark_eV": -1.3}}, "states_at_the_fermi_level_per_eV_per_atom": 0.77, "mean_states_per_eV_per_atom_in_ranges_from_the_fermi_level": {"−1.5 to 0 eV": 1.33, "−0.3 to 0 eV": 0.92, "0 to 0.3 eV": 0.61, "0 to 1.5 eV": 0.31}, "shares_at_the_fermi_level_percent": {"Pd 4d": 80, "Al 3p": 3, "Au 5d": 2, "the rest": 15}, "states_at_the_fermi_level_per_eV_per_atom_of_its_element": {"Pd 4d": 0.82, "Au 5d": 0.23, "Al 3p": 0.14}}, "structure": {"cell": {"a": 3.939, "c": 11.48}, "sites": [["Pd", "1a", 0, 0, 0], ["Pd", "2e", 0, 0.5, 0.5], ["Pd", "2g", 0, 0, 0.3374], ["Pd", "4i", 0, 0.5, 0.1759], ["Au", "1c", 0.5, 0.5, 0], ["Al", "2h", 0.5, 0.5, 0.3354]], "relaxed_in": "r²SCAN", "starting_structure": "a calculated one from the Alexandria database"}, "ground_state": {"method": "r²SCAN", "program": "our DFT code", "energy_above_hull_meV_per_atom": 35, "magnetic_order": "none"}, "notes_on_the_results": {"notes": ["Within 1.5 eV of the Fermi level the density of states, per eV and atom and averaged over about 0.1 eV, is highest (2.01) at the lower end of that range. Within 1.5 eV of the Fermi level it is lowest (0.21) at +1.40 eV."]}, "run_times": {"this_property": ["Our DFT code, r²SCAN single point with density of states (12 atoms, 243 k-points, 1,734-point k-mesh for the density of states): 16 s on 16 vCPUs (AMD EPYC)."]}}